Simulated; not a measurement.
{"formula": "Fe3Sb(PO4)6", "space_group": "R3", "property": "electric field gradients and quadrupole couplings", "method": {"name": "r²SCAN+U (U = 2.5 eV on Fe)", "program": "dft", "known_error": "In our tests on 74 crystals, none a known magnet or with a U, 83 quadrupole couplings lay typically 10% from the measured ones, but small ones can be far off, and in four salts with nearly degenerate d orbitals Fe's Mössbauer splittings were mostly 1.6 to 3 times too large."}, "notes": ["The gradients are for atoms at rest. Vzz is the tensor's principal value of largest size. A coupling is the size of eQVzz/h, for the isotope's tabulated quadrupole moment Q (Stone, IAEA, INDC(NDS)-0833, 2021). A site's number counts its element's sites in the structure's order.", "Spin–orbit coupling is left out, which can move the gradients at and beside Sb. In our tests it moved some heavy elements' by next to nothing, and Bi's in Bi₂Se₃ by over half.", "The gradients are those of the magnetic state, whose order, uneven filling of the orbitals or slight distortion can give a site a gradient or an asymmetry that the structure's symmetry forbids. Where it makes a site's atoms differ, the largest is given. An NQR line leaves out the hyperfine field of that order, which would split it.", "The remaining notes are on the crystal's structure and ground state.", "r²SCAN+U can choose the wrong magnetic order, or give one to a crystal that really has none."], "caution": "Some of these results are doubtful; see the notes after them.", "structure": {"cell": {"a": 8.402, "c": 22.066}, "sites": [["Fe", "3a", 0, 0, 0], ["Fe", "3a", 0, 0, 0.218], ["Fe", "3a", 0, 0, 0.5082], ["Sb", "3a", 0, 0, 0.7199], ["P", "9b", 0.052, 0.3824, 0.2768], ["P", "9b", 0.0431, 0.6645, 0.7784], ["O", "9b", 0.0242, 0.2032, 0.9482], ["O", "9b", -0.0287, 0.8013, 0.7729], ["O", "9b", 0.006, 0.8114, 0.0535], ["O", "9b", 0.0778, 0.2158, 0.5599], ["O", "9b", 0.0926, 0.2291, 0.2646], ["O", "9b", 0.1407, 0.4714, 0.3382], ["O", "9b", 0.1939, 0.7446, 0.124], ["O", "9b", 0.1865, 0.735, 0.829]], "relaxed_in": "r²SCAN+U (U = 2.5 eV on Fe)", "starting_structure": "a calculated one from the Alexandria database"}, "values": {"sites": {"Fe1": {"Vzz_1e21_V_per_m2": -0.12, "asymmetry": 0.0}, "Fe2": {"Vzz_1e21_V_per_m2": 0.65, "asymmetry": 0.0}, "Fe3": {"Vzz_1e21_V_per_m2": -0.1, "asymmetry": 0.0}, "Sb": {"Vzz_1e21_V_per_m2": -0.18, "asymmetry": 0.0, "Vzz_axis": "along c", "isotope": "121Sb", "quadrupole_coupling_size_MHz": 2.39, "highest_NQR_line_MHz": 0.717}, "P1": {"Vzz_1e21_V_per_m2": 2.38, "asymmetry": 0.7}, "P2": {"Vzz_1e21_V_per_m2": -1.57, "asymmetry": 0.97}, "O1": {"Vzz_1e21_V_per_m2": -7.68, "asymmetry": 0.79, "isotope": "17O", "quadrupole_coupling_size_MHz": 4.75, "highest_NQR_line_MHz": 1.3}, "O2": {"Vzz_1e21_V_per_m2": 13.2, "asymmetry": 0.42, "isotope": "17O", "quadrupole_coupling_size_MHz": 8.15, "highest_NQR_line_MHz": 2.37}, "O3": {"Vzz_1e21_V_per_m2": -8.61, "asymmetry": 0.61, "isotope": "17O", "quadrupole_coupling_size_MHz": 5.33, "highest_NQR_line_MHz": 1.5}, "O4": {"Vzz_1e21_V_per_m2": -9.64, "asymmetry": 0.94, "isotope": "17O", "quadrupole_coupling_size_MHz": 5.97, "highest_NQR_line_MHz": 1.59}, "O5": {"Vzz_1e21_V_per_m2": 8.48, "asymmetry": 0.4, "isotope": "17O", "quadrupole_coupling_size_MHz": 5.25, "highest_NQR_line_MHz": 1.53}, "O6": {"Vzz_1e21_V_per_m2": 13.9, "asymmetry": 0.24, "isotope": "17O", "quadrupole_coupling_size_MHz": 8.61, "highest_NQR_line_MHz": 2.56}, "O7": {"Vzz_1e21_V_per_m2": 8.57, "asymmetry": 0.86, "isotope": "17O", "quadrupole_coupling_size_MHz": 5.31, "highest_NQR_line_MHz": 1.44}, "O8": {"Vzz_1e21_V_per_m2": -8.15, "asymmetry": 0.49, "isotope": "17O", "quadrupole_coupling_size_MHz": 5.04, "highest_NQR_line_MHz": 1.45}}}, "ground_state": {"method": "r²SCAN+U", "program": "dft", "energy_above_hull_meV_per_atom": 121, "magnetic_order": "ferrimagnetic"}, "notes_on_the_results": {"notes": ["By Löwdin's projections, Sb's p orbital along the axis of Vzz holds 0.55 electrons, and the two across it 0.55 each on average. These counts move charge from anions to cations, so they compare only between sites with like neighbours, and to about 0.03 electron. In our tests an imbalance of under 0.2 electron followed the gradient poorly.", "At Fe1, Fe2, Fe3, P1, P2, O1, O2, O3, O4, O5, O6, O7 and O8, a coarser mesh of k-points may change the gradient by up to a quarter, or by 0.04 × 10²¹ V/m² where it is small.", "Where the asymmetry is near 1, Vzz's sign and axis say little.", "The remaining notes are on the crystal's structure and ground state.", "The Fe ions lie on a symmetry axis and, by a rough count from the net moment, may have their d level partly filled. Uniform strains that split it led to no clearly lower state, but no run started from a Jahn–Teller distortion that alternates from ion to ion. So r²SCAN+U could have missed a gap that needs such a distortion, or an order of the orbitals or charges.", "The electrons with a U may settle in several states, and this is the lowest that a search found in this cell.", "The crystal comes out as a metal with its U, which suits insulators: a U favours moments, and an order of charges or orbitals that would open a gap can be missed."]}, "run_times": {"this_property": ["r²SCAN+U single point with electric field gradients, 2 runs (34 atoms, spin-polarised): 79 s (5×5×5 k-mesh) and 2.8 min (6×6×6 k-mesh) on 16 vCPUs (AMD EPYC).", "r²SCAN+U single point (34 atoms, 6×6×6 k-mesh, spin-polarised): 2.8 min on 16 vCPUs (AMD EPYC).", "Together these used 1.8 vCPU-hours."]}}